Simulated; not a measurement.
{"formula": "BaEuVO4", "space_group": "C2", "property": "band gap", "method": {"name": "HSE06, without phonons or spin–orbit coupling", "program": "dft", "known_error": "In our tests HSE06 and r²SCAN disagreed on which magnets are half-metals, as on Co₂MnSi and Co₂FeSi, and we have no test of one spin's gap against measurement."}, "notes": ["HSE06 exaggerates a metal's splitting of the spins, and can make a half-metal of one that really has no such gap, or no moments.", "The calculation keeps the crystal's symmetry, so it could miss a gap that needs orbitals or charges to order, or atoms to pair.", "The remaining notes are on the crystal's structure and ground state.", "The crystal's structure is within 0.1 Å of space group Aea2.", "r²SCAN can make the volume of a compound of divalent Eu 5% too small.", "r²SCAN+U can choose the wrong magnetic order, or give one to a crystal that really has none.", "With a U, an order of the d orbitals can distort a crystal far more than it really does."], "caution": "Some of these results are doubtful; see the notes after them.", "structure": {"cell": {"a": 5.498, "b": 12.862, "c": 5.499, "beta": 90.22}, "sites": [["Ba", "2a", 0, 0, 0], ["Ba", "2b", 0, 0.4998, 0.5], ["Eu", "2a", 0, 0.2888, 0], ["Eu", "2b", 0, 0.7885, 0.5], ["V", "2a", 0, 0.6504, 0], ["V", "2b", 0, 0.1494, 0.5], ["O", "2a", 0, 0.4848, 0], ["O", "2a", 0, 0.8033, 0], ["O", "2b", 0, 0.3027, 0.5], ["O", "2b", 0, 0.9855, 0.5], ["O", "4c", 0.2439, 0.6555, 0.2398], ["O", "4c", 0.2481, 0.1563, 0.2564]], "relaxed_in": "r²SCAN+U (U = 1 eV on V)", "starting_structure": "a calculated one from the Open Quantum Materials Database"}, "values": {"band_gap_eV": 0.0, "gap_of_one_spin_eV": 3.63, "sizes_of_the_largest_moments_within_atomic_spheres_μB": {"Eu": 6.5, "V": 1.25}}, "ground_state": {"method": "r²SCAN+U", "program": "dft", "energy_above_hull_meV_per_atom": 38, "band_gap_eV": 0.0, "magnetic_order": "ferromagnetic", "kind_of_order_is_decided_in_this_method": false}, "notes_on_the_results": {"notes": ["Those differ slightly, which adds to the error of any difference between the runs, and can by itself fail a check.", "The bands touch, cross or nearly do, so any gap is under 0.05 eV.", "The band edges aren't followed once the gap has closed, so how far the bands overlap or have crossed is unknown.", "It is a half-metal in HSE06: the minority spin has a gap of 3.63 eV, with the Fermi level about 2.4 eV above the gap's lower edge.", "In r²SCAN+U it is a half-metal too.", "The remaining notes are on the crystal's structure and ground state.", "The crystal's relaxation began in space group I4mm with 7 atoms in the primitive cell, and didn't keep that symmetry.", "The magnetic order is undecided, since the states that were compared may fill their orbitals differently.", "r²SCAN puts europium's filled 4f states too high, which often closes a gap, and then makes its magnetic order unreliable. In that functional the crystal's electrons nearly fill whole bands, so the real one may well be a semiconductor."]}, "run_times": {"this_property": ["HSE06 single point with band energies, 2 runs (14 atoms, 90 k-points, bands at 12 k-points, spin-polarised): 34 to 77 min each on 16 vCPUs (Intel Xeon).", "PBEsol+U single point, with its SCF unconverged (14 atoms, 20 k-points, spin-polarised): 54 s on 4 vCPUs (Intel Xeon).", "PBEsol+U single point (14 atoms, 20 k-points, spin-polarised): 55 s on 4 vCPUs (Intel Xeon).", "PBEsol+U search for the lowest filling of the orbitals (14 atoms, 20 k-points, spin-polarised, light settings): 4.7 min on 4 vCPUs (Intel Xeon).", "PBEsol+U single point (14 atoms, 20 k-points, spin-polarised): 9 s on 4 vCPUs (Intel Xeon).", "Together these used 30 vCPU-hours."]}}